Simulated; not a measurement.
{"formula": "GdScS3", "space_group": "Pnma", "property": "relaxed structure and ground state", "method": {"name": "optB88-vdW", "program": "VASP 6.6.1", "in_general": "The crystal is relaxed with density functional theory in VASP, a plane-wave PAW code, using optB88-vdW, a nonlocal van der Waals functional, with spin. DFT starts from a learned potential's guess (PET-MAD or PET-OMat) where that lies near the starting structure, and from the starting structure too where the guess goes far. A few collinear magnetic orders are tried wherever a moment survives, and the relaxation keeps the starting symmetry unless such an order lowers it. All this is at 0 K, for perfectly ordered crystals, without zero-point energy, spin–orbit coupling or a Hubbard U. VASP gives the energies, forces and stresses, and our own optimiser moves the atoms and the cell, with the stress corrected for the finite cutoff."}, "caution": "Some of these results are doubtful; see the notes after them.", "values": {"volume_Å3_per_atom": 21.5, "density_g_per_cm3": 4.61, "formation_energy_eV_per_atom": -2.192, "band_gap_eV": 1.06, "least_direct_gap_eV": 1.1, "magnetic_order": "antiferromagnetic", "net_spin_moment_μB_per_formula_unit": 0.0, "largest_atomic_spin_moment_μB": 6.88}, "structure": {"cell": {"a": 7.071, "b": 9.5, "c": 6.403}, "sites": [["Gd", "4c", 0.1013, 0.25, 0.4609], ["Sc", "4a", 0, 0, 0], ["S", "4c", 0.4565, 0.25, 0.6395], ["S", "8d", 0.1845, 0.5673, 0.6743]], "relaxed_in": "optB88-vdW", "starting_structure": "a measured one from the Crystallography Open Database", "before_relaxation": {"space_group": "Pnma", "cell": {"a": 7.036, "b": 9.457, "c": 6.383}, "sites": [["Gd", "4c", 0.0985, 0.25, 0.4626], ["Sc", "4a", 0, 0, 0], ["S", "4c", 0.4553, 0.25, 0.6385], ["S", "8d", 0.1849, 0.5669, 0.6752]]}}, "measured": ["Measured at an unlisted temperature: a = 7.036 Å, b = 9.457 Å and c = 6.383 Å (Jin et al., Journal of Solid State Chemistry 182, 1075, 2009; COD 1528608). The relaxed volume is 1.3% larger. In the measured cell, the relaxed fractional coordinates put every atom within 0.03 Å of its measured place."], "notes_on_the_results": {"notes": ["Relaxed GdScS₃: space group Pnma, 20 atoms in the primitive cell, 21.50 Å³ per atom, 4.61 g/cm³", "Neighbours: Gd has 8 S (6 at 2.76 to 2.94 and 2 at 3.36 Å) [1 more S at 3.98 Å]. Sc has 6 S (2 at 2.54, 2 at 2.56 and 2 at 2.58 Å) [ScS₆ octahedron]. S1 has 2 Sc at 2.56 Å and 2 Gd at 2.76 Å. S2 has 2 Sc at 2.54 and 2.58 Å and 3 Gd (1 at 2.80, 1 at 2.94 and 1 at 3.36 Å). The shortest Gd–Sc distance is 3.69 Å.", "Formation energy: −2.192 eV per atom, from hcp Gd (space group P6_3/mmc, antiferromagnetic in optB88-vdW, unlike the real metal), hcp Sc (space group P6_3/mmc) and orthorhombic S₈ (space group Fddd).", "Magnetism: undecided, since the lowest states are too close to rank with confidence. One has a net moment of 3.5 μB per formula unit, and the results here are for another, which is antiferromagnetic, with no net moment. Spins are opposed in all of the Gd–Gd pairs at 4.45 Å and in none at 4.99 Å. The spins form alternating (001) layers, 3.2 Å apart. The pairs that S bridges at over 140° are Gd–S–Gd at 6.10 Å (151°), all opposed. The moments within atomic spheres, whose radii are about 0.4 of each atom's shortest bond and so grow with it, are Gd ±6.88 μB.", "This is the lowest state found from 13 collinear starts. On the structure relaxed from parallel spins, rougher runs with fewer k-points give the states these energies in meV per Gd, by the share of Gd–Gd pairs that are opposed: all at 4.45 Å, half at 4.99 Å, all at 5.12 Å and half at 6.10 Å, −1.2; this order (all at 4.45 Å, none at 4.99 Å, all at 5.12 Å and all at 6.10 Å), −1.1; all at 4.45 Å, all at 4.99 Å, all at 5.12 Å and none at 6.10 Å, −1.1; half at 4.45 Å, half at 4.99 Å, half at 5.12 Å and half at 6.10 Å, −1.1; parallel, 0. With the full k-points, and relaxed only where that promised a gain, this state lies 1.0 meV per Gd below parallel spins. This order promised next to none, so its structure is the one to which the parallel start relaxed. The order that is lowest in the list has no final run to set against this one, so the pattern of the opposed spins is in doubt. In the rougher runs, an opposed order at −1.1 meV per Gd has a gap in optB88-vdW that is 0.11 eV wider than parallel spins'. The list leaves out further states, from −1.0 up.", "Band gap (optB88-vdW): 1.06 eV, indirect, from Γ to the zone-boundary point k = (0.5, 0, 0.5). The least direct gap is 1.10 eV, at Γ. Here k is in the reciprocal axes of the conventional cell."], "on_the_method": {"caveats": ["This order promised next to none, so its structure is the one to which the parallel start relaxed. The order that is lowest in the list has no final run to set against this one, so the pattern of the opposed spins is in doubt."]}}, "run_times": {"this_calculation": ["VASP, optB88-vdW single point, 21 runs (spin-polarised): from 2.2 min (20 atoms, 18 k-points, light settings) to 15 min (20 atoms, 72 k-points) on 32 vCPUs, summing to 2.0 h.", "The learned potential PET-OMat, finite-difference Hessian to precondition DFT's relaxation (20 atoms): 10 s on 4 vCPUs (AMD EPYC).", "VASP, optB88-vdW relaxation (20 atoms, 18 k-points, spin-polarised, 3 steps): 8.8 min on 32 vCPUs (AMD EPYC).", "VASP, optB88-vdW single point with band energies (20 atoms, 72 k-points, bands at 106 k-points, spin-polarised): 25 min on 32 vCPUs (AMD EPYC).", "Together these used 82 vCPU-hours."]}}